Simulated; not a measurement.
{"formula": "Ba2Nb2O7", "space_group": "Cmc2_1", "property": "band gap under pressure", "method": {"name": "r²SCAN, from cells of slightly less and more volume with the shape and atoms relaxed, at 0 K", "program": "dft", "known_error": "In our tests of r²SCAN on nine mostly stiff crystals without moments, the gap's dE/d ln V was on average 1.0 eV from the measured one and its dE/dP 7 meV per GPa, though a soft crystal's error per GPa can be many times that."}, "notes": ["The remaining notes are on the crystal's structure and ground state.", "In a wide-gap oxide of Ti, V, Nb, Ta, Mo or W, the gap in r²SCAN is typically 0 to 15% below the measured edge of absorption, by our tests."], "caution": "Some of these results are doubtful; see the notes after them.", "values": {"gap_slope_with_pressure_meV_per_GPa": null, "gap_slope_with_log_volume_eV": null, "least_direct_gap_slope_with_log_volume_eV": null, "hydrostatic_bulk_modulus_GPa": 55.1}, "structure": {"cell": {"a": 4.018, "b": 27.277, "c": 6.019}, "sites": [["Ba", "4a", 0, 0.0514, 0], ["Ba", "4a", 0, 0.2008, 0.4276], ["Nb", "4a", 0, 0.3364, 0.451], ["Nb", "4a", 0, 0.4389, 0.9934], ["O", "4a", 0, 0.0531, 0.5242], ["O", "4a", 0, 0.1527, 0.9833], ["O", "4a", 0, 0.2873, 0.6632], ["O", "4a", 0, 0.2968, 0.2116], ["O", "4a", 0, 0.3906, 0.7828], ["O", "4a", 0, 0.403, 0.2788], ["O", "4a", 0, 0.4941, 0.7899]], "relaxed_in": "r²SCAN", "starting_structure": "a guess, made by putting other elements into another crystal's structure, and relaxing or resizing it with learned potentials"}, "ground_state": {"method": "r²SCAN", "program": "dft", "energy_above_hull_meV_per_atom": 10, "band_gap_eV": 3.27, "magnetic_order": "none"}, "notes_on_the_results": {"notes": ["With 2% less and more volume (steps of 0.02 in ln V), and the shape and atoms relaxed, the pressure changes by +1.12 and −1.08 GPa, which is a bulk modulus of 55.1 GPa. Each 1% of volume changes a by −0.14%, b by 0.51% and c by 0.64%.", "The r²SCAN gap changes by −79 meV when squeezed and by +48 meV when stretched. Those make no single slope. The squeezed side alone gives a dE/d ln V of 3.93 eV and the stretched side 2.40, and neither counts as a result.", "The least direct gap changes by −237 meV when squeezed and by +200 meV when stretched. Those make no single slope. The squeezed side alone gives a dE/d ln V of 11.85 eV and the stretched side 9.98, and neither counts as a result."]}, "run_times": {"this_property": ["r²SCAN relaxation in a fixed cell, 8 runs (22 atoms, 120 k-points): from 40 s (5 steps) to 61 s (8 steps) on 16 vCPUs (AMD EPYC), summing to 6.5 min.", "r²SCAN single point with band energies, 3 runs (22 atoms, 40 k-points): from 13 s (bands at 34 k-points) to 15 s (bands at 33 k-points) on 16 vCPUs (AMD EPYC), summing to 41 s.", "Together these used 1.9 vCPU-hours."]}}